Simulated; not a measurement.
{"material": "amorphous SiO₂/largely crystalline HfO₂ with an oxide layer of 50% Mo and 50% P", "family": "dipole layers between amorphous silica and largely crystalline hafnia", "design": {"dopant": "Mo", "codopant": "P", "share": 50}, "added_cations_1e14_per_cm2": {"Mo": 3.63, "P": 3.63}, "method": "Learned potentials made this structure. NEP89 quenched the two films, and PET-MAD relaxed them, and then, with every mass set to 25 u, melted the middle of the stack at 5000 K, held it at 3200 K for 4.5 ps, cooled it to 1400 K in 9 ps and then to 100 K, and relaxed it. r²SCAN at 500 eV (PAW, Γ point, dipole correction) then relaxed it for up to 12 steps, towards 0.12 eV/Å. Atoms tagged 0 stayed where the potentials put them, and those tagged 2 moved as one body. The undoped stacks' and crystalline oxides' values were calculated beforehand in the DFT code, with the same PAW files. A threshold shift is the vacuum step of a blank, which is the same stack with a layer of HfO₂, less this stack's. In trials with P alone, no chain of bonds joined the silica to the hafnia in 3 of 16 cells. The shift of such a cell is that of two separate faces with the oxide between them, and not of a bonded gate stack.", "check_against_measurements": "This method missed its check: for six elements, differences between mean shifts were 0.32 V off, where 0.25 was allowed and predicting no change gives 0.44. That supports a large change's direction, and not its size. The other quantities are unchecked. No measured shift was compared for Mo. No measured shift was compared for P.", "limits": "There is no silicon channel, gate metal or fixed charge, and the layer was put at the interface by hand. The potentials have no explicit long-range electrostatics. PET-MAD's energies favour large dipoles more than r²SCAN's do, so it probably exaggerates differences between layers. The slab's free faces can set its gap. The melt's height is fixed by an assumed volume for each oxide, which the added thickness mostly repeats.", "note": "This is one small glass. Its step scatters from glass to glass by 0.6 to 1.2 V, depending on the layer, so only the mean of many is a prediction. A state's shares are as the DFT code divides it among the atoms, and another division would give other shares.", "zero_of_the_shifts": "The blank only adds HfO₂ to HfO₂, which should shift nothing, yet its vacuum step lies 0.26 ± 0.05 V from that of the stack with no layer, for an unknown cause. So the zero of these shifts is unsure by about that much, and those from the blank were mostly more negative than the measured ones.", "threshold_shift_of_all_cells_V": {"mean": -0.335, "standard_error": 0.084, "cells": 124, "mean_from_the_stack_with_no_layer": -0.061}, "r2SCAN": {"vacuum_step_hafnia_less_silica_eV": 0.011, "slab_gap_eV": 2.036, "highest_filled_state_shares": {"Si": 0.0, "O": 0.95, "Hf": 0.05, "P": 0.0, "Mo": 0.0}, "lowest_empty_state_shares": {"Si": 0.0, "O": 0.39, "Hf": 0.03, "P": 0.01, "Mo": 0.57}, "threshold_shift_V": -1.484, "largest_force_left_eV_per_angstrom": 0.105, "dopants": {"Mo": {"effective_coordination_number": 3.79, "oxygen_bond_angstrom": 1.778, "share_of_its_oxygens_on_Si": 0.06, "share_of_its_oxygens_on_Hf": 0.47}, "P": {"effective_coordination_number": 3.85, "oxygen_bond_angstrom": 1.534, "share_of_its_oxygens_on_Si": 0.2, "share_of_its_oxygens_on_Hf": 0.33}}, "Si_O_Si_bridges": 46, "oxygens_on_one_Si": 4, "O_O_bonds": 0}, "structure_from_the_learned_potentials": {"cell_angstrom": [10.5, 10.5, 31.0], "elements": "Si Si O O O O O Si O O Si O O O Si O O O Si O O Si Si O O O O Si O O O O Si O Si O Si O Si O O O O O Si O Si Si Si O O Si Si O O O O O O Si O O O O O Si O Si Si O Si O O O O Hf O Hf Hf Hf O O O O O O Hf Hf Hf O O O Hf Hf Hf O O O O O Hf O O O O Hf Hf O O Hf O Hf O O O Hf Hf O O O Hf Hf O O Hf O Hf Hf O Hf O Hf O O O O O O O O O O O O O P Mo P O O O O O Mo O P O O O O P O Mo O O O O O O O O Mo O O", "tags": "000111010100000011001001000110110001111011011111100000000101101100010110222122122112112112122112112122221111222212121212121111222122111111112222111111111111111111111111111111", "positions_angstrom": [[7.484, 8.54, 6.407], [7.099, 0.85, 6.396], [1.597, 6.34, 6.065], [5.765, 0.213, 12.231], [5.287, 4.59, 12.26], [2.35, 5.817, 17.554], [4.735, 9.194, 9.074], [1.459, 7.849, 11.231], [6.748, 2.186, 5.53], [0.208, 0.556, 11.185], [2.865, 2.581, 6.532], [6.34, 3.605, 7.64], [8.898, 7.745, 6.454], [1.711, 3.65, 6.096], [1.023, 4.974, 6.707], [5.766, 0.5, 7.296], [2.712, 5.038, 12.617], [9.825, 5.069, 10.159], [5.43, 6.338, 6.171], [4.28, 2.982, 5.892], [6.457, 2.523, 11.558], [6.027, 9.98, 8.546], [9.657, 0.68, 8.226], [8.003, 4.668, 12.107], [5.428, 6.012, 7.786], [2.886, 7.628, 8.022], [1.308, 4.886, 8.309], [3.924, 5.091, 11.574], [1.534, 6.428, 10.449], [9.919, 5.189, 6.515], [6.712, 0.045, 9.882], [0.009, 5.295, 12.671], [6.574, 5.019, 8.423], [10.076, 2.051, 9.02], [5.82, 3.424, 6.099], [1.727, 2.581, 10.371], [6.803, 9.87, 11.347], [2.519, 0.064, 13.407], [1.43, 5.791, 13.245], [6.456, 7.503, 5.741], [4.234, 1.709, 10.399], [9.825, 2.927, 11.536], [7.07, 8.876, 7.956], [1.658, 7.406, 12.819], [6.619, 4.127, 11.481], [6.523, 4.743, 9.988], [9.552, 4.5, 11.653], [5.111, 1.63, 11.78], [9.724, 9.832, 10.846], [3.097, 2.569, 8.132], [2.08, 8.963, 5.936], [1.762, 10.338, 6.766], [2.645, 7.499, 6.417], [8.332, 1.097, 7.416], [2.472, 10.2, 8.21], [7.482, 9.965, 5.596], [10.321, 6.966, 8.466], [2.503, 8.794, 10.434], [4.007, 6.961, 5.728], [0.516, 5.814, 9.37], [3.581, 7.183, 14.83], [2.395, 1.121, 6.012], [9.403, 9.962, 9.266], [3.651, 4.28, 10.205], [0.201, 0.15, 7.096], [9.241, 6.435, 7.344], [7.943, 5.784, 8.036], [0.235, 2.045, 10.547], [3.154, 8.936, 8.944], [10.471, 8.449, 11.173], [3.176, 2.774, 9.73], [5.884, 4.93, 5.443], [5.587, 4.21, 23.54], [5.589, 7.711, 23.534], [8.114, 0.717, 23.734], [8.13, 9.249, 20.255], [8.111, 7.715, 23.731], [4.33, 0.71, 25.118], [5.709, 0.901, 21.305], [9.58, 4.213, 25.129], [2.86, 7.707, 23.724], [4.231, 9.727, 15.395], [3.807, 3.084, 17.762], [0.34, 0.723, 23.536], [4.832, 2.908, 20.542], [1.605, 6.034, 21.969], [4.332, 4.208, 25.123], [0.423, 9.198, 17.718], [9.136, 4.201, 19.227], [5.62, 2.462, 25.497], [9.078, 7.909, 21.281], [0.336, 4.211, 23.546], [9.58, 7.714, 25.118], [6.208, 4.231, 21.375], [0.914, 4.214, 21.365], [3.181, 2.456, 25.552], [1.328, 9.71, 21.507], [7.312, 4.306, 19.751], [0.372, 9.465, 25.48], [8.878, 0.251, 21.245], [1.748, 9.461, 24.013], [0.338, 7.709, 23.536], [2.864, 0.714, 23.727], [3.181, 9.458, 25.538], [4.909, 0.77, 17.275], [0.138, 1.008, 21.338], [3.921, 4.25, 19.314], [6.648, 9.043, 17.393], [8.43, 5.969, 25.551], [9.584, 0.715, 25.121], [5.591, 0.721, 23.538], [1.744, 2.461, 24.026], [5.19, 5.762, 18.193], [5.62, 9.462, 25.485], [4.22, 0.298, 20.073], [6.996, 5.963, 24.023], [2.904, 1.544, 17.108], [8.112, 4.214, 23.743], [0.25, 0.831, 19.274], [3.182, 5.964, 25.549], [5.47, 7.432, 21.411], [6.999, 9.465, 24.021], [2.223, 10.303, 18.038], [4.849, 4.987, 15.007], [0.408, 7.428, 21.119], [6.916, 2.382, 21.941], [4.329, 7.708, 25.113], [1.744, 5.958, 24.025], [8.433, 9.464, 25.549], [2.738, 9.423, 19.968], [0.37, 5.965, 25.497], [6.996, 2.465, 24.028], [9.886, 3.012, 20.692], [1.212, 8.139, 19.356], [6.433, 9.434, 21.769], [10.229, 4.787, 17.422], [6.899, 6.041, 21.991], [3.684, 8.157, 21.087], [9.214, 9.038, 18.647], [1.091, 2.384, 17.501], [8.432, 2.463, 25.557], [5.62, 5.962, 25.49], [0.372, 2.46, 25.5], [2.86, 4.21, 23.74], [5.692, 6.932, 13.496], [4.946, 6.432, 14.915], [5.479, 10.013, 18.312], [10.37, 1.557, 17.936], [1.646, 9.087, 15.6], [1.581, 2.375, 21.953], [10.161, 0.438, 16.908], [4.259, 8.731, 18.45], [2.956, 1.758, 15.161], [2.995, 9.052, 14.511], [4.082, 8.694, 12.727], [2.695, 1.627, 13.649], [8.358, 9.84, 11.734], [2.111, 4.158, 19.852], [0.134, 7.409, 16.745], [4.358, 6.689, 11.292], [5.064, 7.677, 12.27], [6.508, 7.779, 19.607], [0.911, 5.824, 16.655], [1.571, 2.401, 13.135], [6.691, 0.296, 19.544], [1.3, 5.565, 14.843], [10.197, 5.609, 20.283], [4.739, 5.578, 20.754], [5.831, 7.161, 15.958], [9.153, 2.443, 18.121], [4.098, 2.011, 12.996], [6.37, 6.975, 17.845], [6.253, 8.294, 11.488], [7.849, 6.17, 17.742]]}, "structure_after_r2SCAN": {"cell_angstrom": [10.5, 10.5, 31.0], "elements": "Si Si O O O O O Si O O Si O O O Si O O O Si O O Si Si O O O O Si O O O O Si O Si O Si O Si O O O O O Si O Si Si Si O O Si Si O O O O O O Si O O O O O Si O Si Si O Si O O O O Hf O Hf Hf Hf O O O O O O Hf Hf Hf O O O Hf Hf Hf O O O O O Hf O O O O Hf Hf O O Hf O Hf O O O Hf Hf O O O Hf Hf O O Hf O Hf Hf O Hf O Hf O O O O O O O O O O O O O P Mo P O O O O O Mo O P O O O O P O Mo O O O O O O O O Mo O O", "tags": "000111010100000011001001000110110001111011011111100000000101101100010110222122122112112112122112112122221111222212121212121111222122111111112222111111111111111111111111111111", "positions_angstrom": [[7.484, 8.54, 6.407], [7.099, 0.85, 6.396], [1.597, 6.34, 6.065], [5.814, 0.346, 12.223], [5.418, 4.719, 12.289], [2.94, 6.064, 17.518], [4.735, 9.194, 9.074], [1.481, 7.863, 11.231], [6.748, 2.186, 5.53], [0.27, 0.568, 11.158], [2.865, 2.581, 6.532], [6.34, 3.605, 7.64], [8.898, 7.745, 6.454], [1.711, 3.65, 6.096], [1.023, 4.974, 6.707], [5.766, 0.5, 7.296], [2.834, 5.112, 12.64], [9.891, 5.087, 10.208], [5.43, 6.338, 6.171], [4.28, 2.982, 5.892], [6.542, 2.624, 11.461], [6.027, 9.98, 8.546], [9.657, 0.68, 8.226], [8.104, 4.721, 12.129], [5.428, 6.012, 7.786], [2.886, 7.628, 8.022], [1.308, 4.886, 8.309], [4.033, 5.152, 11.595], [1.578, 6.463, 10.415], [9.919, 5.189, 6.515], [6.721, 0.092, 9.855], [0.13, 5.276, 12.734], [6.574, 5.019, 8.423], [10.076, 2.051, 9.02], [5.82, 3.424, 6.099], [1.765, 2.619, 10.366], [6.834, 9.973, 11.343], [2.828, 0.373, 13.387], [1.543, 5.846, 13.272], [6.456, 7.503, 5.741], [4.293, 1.742, 10.348], [9.894, 2.936, 11.552], [7.07, 8.876, 7.956], [1.709, 7.43, 12.79], [6.719, 4.224, 11.486], [6.57, 4.83, 9.994], [9.656, 4.513, 11.708], [5.191, 1.758, 11.716], [9.76, 9.856, 10.848], [3.097, 2.569, 8.132], [2.08, 8.963, 5.936], [1.762, 10.338, 6.766], [2.645, 7.499, 6.417], [8.332, 1.097, 7.416], [2.472, 10.2, 8.21], [7.482, 9.965, 5.596], [10.321, 6.966, 8.466], [2.514, 8.819, 10.433], [4.007, 6.961, 5.728], [0.54, 5.832, 9.374], [3.834, 7.587, 15.006], [2.395, 1.121, 6.012], [9.414, 9.968, 9.269], [3.73, 4.308, 10.236], [0.201, 0.15, 7.096], [9.241, 6.435, 7.344], [7.943, 5.784, 8.036], [0.276, 2.063, 10.533], [3.154, 8.936, 8.944], [10.487, 8.464, 11.173], [3.219, 2.816, 9.728], [5.884, 4.93, 5.443], [6.207, 4.745, 23.55], [6.21, 8.245, 23.543], [8.735, 1.252, 23.744], [8.741, 9.767, 20.258], [8.732, 8.25, 23.741], [4.951, 1.245, 25.127], [6.34, 1.44, 21.283], [10.2, 4.747, 25.139], [3.481, 8.242, 23.734], [4.693, 10.151, 15.324], [4.411, 3.529, 17.772], [0.96, 1.258, 23.545], [5.459, 3.424, 20.518], [2.242, 6.559, 21.98], [4.952, 4.743, 25.132], [1.011, 9.682, 17.757], [9.743, 4.658, 19.339], [6.241, 2.997, 25.507], [9.695, 8.43, 21.262], [0.956, 4.745, 23.556], [10.201, 8.248, 25.128], [6.793, 4.767, 21.386], [1.552, 4.737, 21.399], [3.801, 2.991, 25.561], [1.954, 10.213, 21.549], [7.91, 4.861, 19.761], [0.992, 10.0, 25.49], [9.489, 0.77, 21.234], [2.369, 9.996, 24.022], [0.958, 8.244, 23.545], [3.485, 1.248, 23.736], [3.802, 9.993, 25.548], [5.485, 1.244, 17.245], [0.758, 1.516, 21.386], [4.537, 4.757, 19.281], [7.184, 9.528, 17.283], [9.051, 6.503, 25.56], [10.204, 1.249, 25.13], [6.211, 1.255, 23.548], [2.365, 2.995, 24.035], [5.744, 6.296, 18.192], [6.24, 9.996, 25.494], [4.824, 0.828, 20.085], [7.617, 6.498, 24.032], [3.479, 2.016, 17.108], [8.732, 4.748, 23.753], [0.884, 1.288, 19.314], [3.802, 6.498, 25.558], [6.092, 7.962, 21.414], [7.619, 10.0, 24.031], [2.84, 10.803, 18.038], [5.041, 5.364, 15.238], [1.033, 7.96, 21.172], [7.521, 2.918, 21.945], [4.949, 8.242, 25.122], [2.364, 6.492, 24.035], [9.053, 9.999, 25.559], [3.37, 9.942, 19.992], [0.991, 6.5, 25.506], [7.617, 2.999, 24.037], [10.508, 3.491, 20.774], [1.817, 8.67, 19.392], [7.066, 9.951, 21.754], [10.739, 5.271, 17.551], [7.504, 6.574, 21.994], [4.3, 8.675, 21.104], [9.774, 9.527, 18.605], [1.694, 2.894, 17.568], [9.053, 2.998, 25.566], [6.24, 6.497, 25.499], [0.993, 2.995, 25.509], [3.481, 4.744, 23.75], [5.77, 7.107, 13.493], [5.191, 6.794, 15.04], [6.082, 10.509, 18.289], [10.985, 2.041, 17.994], [2.059, 9.616, 15.666], [2.212, 2.889, 21.967], [10.781, 0.947, 16.943], [4.844, 9.239, 18.467], [3.293, 2.108, 15.132], [3.383, 9.453, 14.566], [4.107, 8.809, 12.712], [2.897, 1.931, 13.665], [8.39, 9.927, 11.726], [2.749, 4.652, 19.888], [0.855, 7.826, 16.824], [4.418, 6.77, 11.308], [5.1, 7.788, 12.269], [7.099, 8.315, 19.567], [1.456, 6.18, 16.698], [1.697, 2.633, 13.222], [7.291, 0.806, 19.502], [1.543, 5.74, 14.875], [10.806, 6.104, 20.34], [5.349, 6.107, 20.728], [6.192, 7.594, 15.89], [9.76, 2.907, 18.208], [4.225, 2.347, 12.876], [6.886, 7.536, 17.793], [6.266, 8.413, 11.458], [8.35, 6.746, 17.589]]}, "run_times": ["melt and quench of 2 cells with the learned potential PET-MAD, 64 runs (174 atoms): 2,265 to 5,448 s each on 4 vCPUs (AMD EPYC, Intel Xeon).", "r²SCAN relaxation, 127 runs (174 atoms): 117 to 1,138 s each on 16 vCPUs (AMD EPYC, Intel Xeon).", "HSE06 single point, 4 runs (174 atoms): 547 to 857 s each on 16 vCPUs (AMD EPYC)."]}